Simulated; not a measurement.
{"material": "amorphous Si₆₄C₂₀H₈N₈ at 2.580 g/cm³", "nominal_atomic_percent": {"C": 20.0, "H": 8.0, "N": 8.0, "Si": 64.0}, "how_its_cells_were_made": "Learned potentials (NEPs) cooled 6 melts of about 106 atoms (starting temperature 3100 to 3600 K) at 6.9 to 28 K/ps, at the stated density. Of several coolings of each, the amorphous one of lowest energy was annealed by the learned potential PET-MAD. The amorphous ones were 1 from NEP89 and 3 from the NEP fitted to PBEsol. VASP, in r²SCAN+rVV10 without spin, then relaxed each glass's atoms at 0 K. Springs hindered gas molecules from forming while it was hot. The density is an input. So fast a quench leaves far more dangling bonds than a real film has, and the composition may really crystallise or unmix.", "cell": "Number 1 of 4. One cell's values scatter about the glass's.", "atoms_in_the_cell": {"C": 21, "H": 9, "N": 9, "Si": 69}, "structure": {"method": "A learned potential's quench, last relaxed in r²SCAN+rVV10 by our DFT code.", "cubic_cell_side_angstrom": 11.438, "positions_angstrom": {"C": [[5.08, 3.99, 10.28], [3.53, 1.38, 9.31], [4.73, 3.22, 7.27], [0.61, 1.0, 10.0], [6.01, 0.54, 6.01], [0.4, 5.54, 7.72], [10.78, 9.74, 9.19], [10.3, 9.27, 6.13], [1.4, 3.01, 7.71], [9.67, 2.27, 8.64], [6.33, 5.85, 8.13], [10.34, 3.21, 5.78], [8.41, 10.93, 7.72], [0.02, 10.35, 0.68], [6.6, 1.41, 9.2], [1.95, 3.8, 10.52], [3.0, 0.85, 6.37], [11.4, 0.46, 7.05], [0.73, 1.17, 4.22], [7.69, 2.35, 6.53], [1.68, 9.87, 5.38]], "H": [[6.83, 10.41, 10.4], [0.01, 5.16, 2.07], [4.81, 10.84, 8.0], [0.17, 7.72, 4.36], [10.56, 7.99, 1.7], [0.09, 3.28, 2.53], [11.01, 2.98, 0.23], [8.38, 9.57, 4.22], [10.61, 6.45, 3.61]], "N": [[2.02, 10.31, 8.43], [1.58, 1.54, 1.22], [10.85, 10.2, 3.47], [3.28, 5.37, 8.49], [10.24, 1.11, 1.96], [2.69, 10.69, 11.15], [2.13, 10.68, 2.6], [9.15, 0.24, 10.54], [9.27, 0.42, 5.09]], "Si": [[4.99, 0.19, 1.45], [5.08, 0.3, 9.45], [5.75, 7.61, 8.58], [0.51, 4.12, 6.38], [9.31, 8.69, 9.84], [10.14, 6.37, 8.14], [7.07, 0.41, 2.46], [8.73, 5.94, 0.92], [8.16, 5.15, 8.32], [1.66, 11.12, 1.03], [3.53, 9.51, 5.0], [1.09, 7.25, 10.79], [6.14, 1.99, 7.38], [0.45, 8.47, 5.6], [3.5, 6.82, 7.48], [9.07, 3.25, 7.2], [9.03, 3.63, 9.9], [6.72, 3.01, 10.35], [8.07, 9.88, 1.81], [0.41, 8.5, 1.14], [9.65, 10.19, 4.69], [7.85, 6.91, 4.81], [10.77, 1.35, 5.51], [1.46, 5.34, 2.43], [6.77, 5.52, 6.32], [0.05, 1.77, 8.38], [3.66, 11.25, 3.34], [4.87, 4.61, 8.55], [10.22, 10.79, 1.96], [5.91, 1.27, 4.24], [3.5, 2.05, 1.36], [1.2, 7.23, 7.33], [4.48, 11.09, 6.37], [4.4, 10.15, 11.15], [7.75, 9.06, 8.05], [1.0, 8.89, 8.95], [5.12, 4.09, 5.57], [2.52, 1.76, 4.66], [2.22, 0.09, 9.68], [8.45, 0.85, 9.06], [8.81, 2.07, 2.34], [9.33, 3.62, 4.15], [7.18, 3.12, 4.9], [2.31, 5.29, 0.22], [10.22, 6.67, 10.5], [9.12, 7.88, 6.56], [1.64, 11.06, 6.84], [6.11, 6.95, 3.13], [10.82, 11.08, 10.48], [10.25, 10.48, 7.54], [1.86, 7.59, 2.77], [3.14, 2.19, 7.61], [7.15, 7.75, 1.19], [1.97, 4.3, 4.59], [4.7, 5.42, 0.14], [4.48, 2.98, 3.37], [7.69, 3.74, 1.0], [8.18, 10.3, 11.05], [0.28, 1.83, 2.54], [9.31, 5.8, 3.31], [0.85, 2.42, 11.17], [3.94, 7.58, 3.74], [7.91, 0.53, 6.22], [3.6, 5.87, 5.29], [5.38, 7.78, 10.96], [0.98, 10.77, 3.91], [5.78, 4.71, 2.21], [3.61, 2.84, 10.57], [1.72, 4.53, 8.76]]}}, "density": {"method": "It's an input.", "g_per_cm3": 2.58}, "pressure": {"method": "The static pressure at that density, in r²SCAN+rVV10 by our DFT code.", "known_error": "It was within 1.5 GPa of VASP's in 19 films. It depends on the quench, and isn't a prediction of a deposited film's stress.", "gpa": -0.9}, "thermal_conductivity": {"method": "Calculated by the harmonic theory of Allen and Feldman, in r²SCAN+rVV10 without spin, by our plane-wave PAW DFT code. That relaxed the cell's atoms again at its volume, to 0.003 eV/Å, and found its force constants by perturbation theory, at 500 eV and the k-point (¼, ¼, ¼). They were interpolated to 4×4×4 wavevectors. The long-ranged forces of the Born charges are left out in this cell, where the filled and empty levels at that k-point, which may be a defect's, lie within 0.5 eV, and the levels there are smeared by 0.05 eV. A mode's diffusivity sums its couplings to the others by the heat flux, and we gave that sum's delta function a Gaussian's standard deviation of 1.3 meV, which is four spacings of the lower half of the modes. The modes have Bose–Einstein statistics, and the structure is frozen at every temperature. Anharmonicity, the long free paths of sound waves, any electrons' heat and a film's interfaces are left out.", "known_error": "It failed its check, and can read far too low. For 17 films of silicon nitride, silicon and carbon at room temperature, it gave a median 0.7 of the measured value, and 0.4 to 1.0 for eight in ten. It told them apart no better than one constant does. Hydrogenated silicon came out at a third of the measured value, and a bulk diamond-like carbon at under a tenth. Three carbon films read 0.8 to 1.5 at room temperature, and 0.4 to 0.9 at 100 K.", "cautions": ["Some of these results are doubtful; see the notes after them."], "at_300_k_w_per_m_k": 0.816, "along_x_y_and_z_at_300_k_w_per_m_k": [0.918, 0.656, 0.872], "by_temperature_w_per_m_k": {"100 K": 0.396, "150 K": 0.575, "200 K": 0.691, "250 K": 0.766, "300 K": 0.816, "400 K": 0.875, "500 K": 0.907, "600 K": 0.926}, "notes_on_the_results": {"cautions": ["In this cell, halving or doubling the Gaussian changes the value at 100 K by 14%."]}}, "notes_on_the_results": {"remarks": ["2 of the 6 melts ended with crystallites or stacked layers, and are left out."]}, "run_times": ["r²SCAN+rVV10 relaxation, perturbation theory and Allen–Feldman sums in our DFT code (108 atoms): 555 s on 16 vCPUs (AMD EPYC)."]}